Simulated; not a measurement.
{"formula": "LaSc2Rh", "space_group": "P4/mmm", "property": "relaxed structure and formation energy", "method": {"name": "r²SCAN", "program": "dft", "known_error": "On alloys and other crystals with few anions or none in our tests, it missed measured formation enthalpies by 0.05 eV per atom and volumes by 1.5% on average. Its competing phases and elements may have used any of our builds. Put on one zero, their energies agreed within 0.13 meV per atom in nine of ten, but about one magnetic run in fifty ended in another state."}, "notes": ["A learned potential took the relaxation's first steps, and DFT finished it. No distortion of lower symmetry was looked for, except any that an order of spins or orbitals brings, so the crystal may be unstable against one.", "The hull is built from a list of measured and predicted phases of these elements, in the same method. Most of those were relaxed by a learned potential and then loosely by DFT, which in a few left the potential's cell as it was.", "In our tests the cohesive energies of 22 transition metals missed by 0.4 eV per atom on average, and a compound carries its elements' errors in proportion.", "The states at the Fermi level are averaged over about 0.1 eV.", "The formation energy is relative to double hcp La, hcp Sc (ferromagnetic in r²SCAN, unlike the real metal; the moments lower that metal by about 40 meV per Sc atom) and fcc Rh.", "Our list of phases has no other structure of this formula, so none was compared."], "values": {"formation_energy_eV_per_atom": -0.478, "energy_above_hull_meV_per_atom": 74, "cohesive_energy_eV_per_atom": 4.84, "band_gap_eV": 0.0, "states_at_fermi_level_per_eV_per_atom": 1.1, "unenhanced_sommerfeld_coefficient_mJ_per_K2_per_mol_of_atoms": 2.6, "density_g_per_cm3": 5.88, "volume_Å3_per_atom": 23.42, "magnetic_order": "none", "dimensions_of_bonding": 3, "is_polar": false, "nearest_neighbours_Å": {"Sc–Rh": 2.79, "La–La": 3.29}, "neighbours": {"La": "4 La at 3.29 Å and 8 Sc at 3.63 Å [cuboctahedron]", "Sc": "4 Rh at 2.79 Å, 5 Sc (1 at 3.06 and 4 at 3.29 Å) and 4 La at 3.63 Å", "Rh": "8 Sc at 2.79 Å [cube]"}, "shortest_distances_of_other_pairs_Å": {"Rh–Rh": 3.29}, "lowest_mixture_of_other_formulas": [{"formula": "Sc11Rh4", "space_group": "Fm-3m", "share_of_atoms": 0.536, "formation_energy_eV_per_atom": -0.601, "structure_is_by_analogy": true}, {"formula": "La", "share_of_atoms": 0.25}, {"formula": "ScRh", "space_group": "Pm-3m", "share_of_atoms": 0.214, "formation_energy_eV_per_atom": -1.075, "structure_is_from": "the Materials Project"}], "energy_above_that_mixture_meV_per_atom": 74}, "structure": {"cell": {"a": 3.295, "c": 8.631}, "sites": [["La", "1a", 0, 0, 0], ["Sc", "2h", 0.5, 0.5, 0.3227], ["Rh", "1b", 0, 0, 0.5]], "relaxed_in": "r²SCAN", "before_relaxation": {"source": "a calculated one from the Alexandria database", "space_group": "P4/mmm", "cell": {"a": 3.311, "c": 8.506}, "sites": [["La", "1a", 0, 0, 0], ["Sc", "2h", 0.5, 0.5, 0.3181], ["Rh", "1b", 0, 0, 0.5]]}}, "notes_on_the_results": {"notes": ["No lower state came from starting with parallel or opposed spins."]}, "run_times": {"relaxation_and_ground_state": ["The learned potential PET-MAD, first guess at the structure, which DFT may not use (4 atoms): 8 s on 4 vCPUs (AMD EPYC).", "r²SCAN single point, 17 runs: from 9 s (4 atoms, 384 k-points, light settings) to 35 s (8 atoms, 200 k-points, spin-polarised, light settings) on 4 vCPUs (Intel Xeon), summing to 5.0 min.", "r²SCAN relaxation (4 atoms, 384 k-points, 5 steps): 13 s on 4 vCPUs (Intel Xeon).", "r²SCAN relaxation (4 atoms, 2,250 k-points, 4 steps): 7 s on 16 vCPUs (AMD EPYC).", "r²SCAN single point with band energies (4 atoms, 432 k-points, bands at 234 k-points): 18 s on 4 vCPUs (Intel Xeon).", "Together these used 25 vCPU-minutes."]}}